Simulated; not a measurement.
{"formula": "RbI", "space_group": "Fm-3m", "property": "the optical frequencies, with the atoms that move in each", "method": {"name": "lattice dynamics at Γ, starting from the crystal as relaxed in RPBE", "program": "our DFT code", "run_in": "RPBE", "as_run": ["Our DFT code calculated the vibrations at Γ by perturbation theory in RPBE, for the relaxed crystal."], "in_general": "The harmonic frequencies at the zone centre of the primitive cell are calculated in the ground state's own method and magnetic order, for a metal or an insulator. They leave out the longitudinal shift, anharmonicity and the rest of the zone, so they can't show that a crystal is stable. Against 15 or more crystals' measurements, r²SCAN's and HSE06's highest frequency was typically 2 or 3% off, more if soft. Our DFT code gives the force constants, or VASP the forces on displaced atoms, from which our own scripts take them. The scripts impose the crystal's symmetry and the acoustic sum rule, and find the modes."}, "notes": ["Our DFT code calculated the vibrations at Γ by perturbation theory in RPBE, for the relaxed crystal."], "values": {"lowest_optical_vibration_at_Γ_in_cm⁻¹": 52, "highest_vibration_at_Γ_without_the_longitudinal_shift_in_cm⁻¹": 52}, "structure": {"cell": {"a": 7.752}, "sites": [["Rb", "4a", 0, 0, 0], ["I", "4b", 0.5, 0.5, 0.5]], "relaxed_in": "RPBE", "starting_structure": "a measured one from the Crystallography Open Database"}, "notes_on_the_results": {"notes": ["Optical vibrations at Γ in cm⁻¹: 52 (×3). Its kinetic energy is 60% Rb and 40% I. In a polar crystal these are the transverse frequencies.", "Each element's frequency in cm⁻¹, if one of its atoms moved in every primitive cell, all in step, with the other atoms held, as a root mean square over sites and directions: Rb 40 and I 33. The root mean square of all the frequencies at Γ, with the three acoustic ones as zero, is 37 cm⁻¹."]}, "run_times": {"this_calculation": ["Our DFT code, RPBE DFPT Γ-point phonons with their ground state (2 atoms, 5×5×5 k-mesh): 8 s on 4 vCPUs (Intel Xeon)."]}}